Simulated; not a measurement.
{"formula": "Sc4InGeC2", "space_group": "P-6m2", "property": "electric field gradients and quadrupole couplings", "method": {"name": "r²SCAN", "program": "dft", "known_error": "In our tests on 74 crystals, 83 quadrupole couplings of various elements lay typically 10% from the measured ones, and within 25% four times in five, though small ones can be far off."}, "notes": ["The gradients are for atoms at rest. Vzz is the tensor's principal value of largest size. A coupling is the size of eQVzz/h, for the isotope's tabulated quadrupole moment Q (Stone, IAEA, INDC(NDS)-0833, 2021). A site's number counts its element's sites in the structure's order.", "Spin–orbit coupling is left out, which can move the gradients at and beside In. In our tests it moved some heavy elements' by next to nothing, and Bi's in Bi₂Se₃ by over half."], "caution": "Some of these results are doubtful; see the notes after them.", "values": {"sites": {"Sc1": {"Vzz_1e21_V_per_m2": 0.45, "asymmetry": 0.0, "isotope": "45Sc", "quadrupole_coupling_size_MHz": 2.42, "highest_NQR_line_MHz": 0.518}, "Sc2": {"Vzz_1e21_V_per_m2": 1.39, "asymmetry": 0.0, "isotope": "45Sc", "quadrupole_coupling_size_MHz": 7.39, "highest_NQR_line_MHz": 1.58}, "In": {"Vzz_1e21_V_per_m2": -31.6, "asymmetry": 0.0, "Vzz_axis": "along c", "isotope": "115In", "quadrupole_coupling_size_MHz": 591, "highest_NQR_line_MHz": 98.4}, "Ge": {"Vzz_1e21_V_per_m2": -27.0, "asymmetry": 0.0, "isotope": "73Ge", "quadrupole_coupling_size_MHz": 128, "highest_NQR_line_MHz": 21.3}, "C": {"Vzz_1e21_V_per_m2": 0.47, "asymmetry": 0.0}}}, "structure": {"cell": {"a": 3.333, "c": 14.641}, "sites": [["Sc", "2g", 0, 0, 0.3467], ["Sc", "2h", "1/3", "2/3", 0.1789], ["In", "1a", 0, 0, 0], ["Ge", "1d", "1/3", "2/3", 0.5], ["C", "2i", "2/3", "1/3", 0.262]], "relaxed_in": "r²SCAN", "starting_structure": "a calculated one from the Open Quantum Materials Database"}, "ground_state": {"method": "r²SCAN", "program": "dft", "energy_above_hull_meV_per_atom": 15, "magnetic_order": "none"}, "notes_on_the_results": {"notes": ["By Löwdin's projections, In's p orbital along the axis of Vzz holds 1.18 electrons, and the two across it 0.60 each on average. These counts move charge from anions to cations, so they compare only between sites with like neighbours, and to about 0.03 electron. In our tests such counts followed large changes of a gradient, but not always those of about 10%.", "At Sc1, Sc2, Ge and C, a coarser mesh of k-points may change the gradient by up to a quarter, or by 0.04 × 10²¹ V/m² where it is small."]}, "run_times": {"this_property": ["r²SCAN single point with electric field gradients (8 atoms, 3,750 k-points): 14 s on 16 vCPUs (AMD EPYC).", "r²SCAN single point with electric field gradients (8 atoms, 1,805 k-points): 27 s on 4 vCPUs (AMD EPYC).", "r²SCAN single point (8 atoms, 900 k-points): 25 s on 4 vCPUs (AMD EPYC).", "Together these used 7.2 vCPU-minutes."]}}